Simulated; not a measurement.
{"material": "amorphous Zr₀.₉Ti₀.₁O₁.₂₂N₀.₅₂ on GaN", "family": "amorphous insulators on GaN and silicon carbide", "design": {"channel": "GaN", "host": "Zr", "guest": "Ti", "share": 0.1, "nitrogen": 0.3}, "what": "one cell of amorphous Zr₀.₉Ti₀.₁O₁.₂₂N₀.₅₂", "formula": "Ti4Zr34N20O46", "method": "Quenched from the melt with the learned potential PET-MAD, which also gave the vibrations, and relaxed with its cell in r²SCAN (our DFT code). The gap with vibrations is from one snapshot, so its difference from the gap at rest is noisy. A gap is at Γ. It passes over one filled level for every 20 anions, and up to as many empty ones that are spread over fewer than ten atoms. The optical permittivity is from r²SCAN in VASP.", "check_against_measurements": {"summary": "Barriers for holes were compared with 18 photoemission values from three groups, mostly of simple oxides on GaN. A change of insulator within one group's values was 0.63 eV off, against 1.03 eV for predicting no change, but among the metal oxides alone it was hardly better than predicting no change. Barriers for electrons failed the same check (1.6 eV off, no better than no change), and oxynitrides, the interface's own dipole and the other properties are unchecked.", "properties": {"barrier for holes": {"bar": "missed, with an error in a change of 0.63 eV, where 0.5 was allowed and predicting no change gives 1.03", "least_change_taken_as_resolved": "0.65 eV"}}, "failed": {"barrier for electrons": "an error in a change of 1.63 eV, against a bar of 0.50 and 1.60 for predicting no change"}}, "known_limit": "Against 12 measured cases on GaN and SiC, ten of this method's conduction edges were within about 0.8 eV, as often high as low. MgO's was about 3 eV too low, and that of an oxide of Al and Ti 1.5 eV too high. So a change in the barrier for electrons between insulators was no better than predicting none.", "caveats": ["By our own rule, a cell is partly crystallised if its cations' strongest Bragg peak is over half a perfect crystal's. Glassy ones have 0.15 to 0.4 of it, and some lie between.", "The hybrid's gaps of these glasses can miss those of real films by about 2 eV either way. Silica's is 9.9 eV against a measured 8.9 (Afanas'ev and Stesmans, 2000), and MgO's barriers on GaN are 2.3 eV for holes and 0.1 for electrons, against a measured 1.2 and 2.8 (Supardan and colleagues, 2019)."], "quench_ps": 13.8, "partly_crystallised": false, "density_g_cm3": 5.246, "optical_permittivity_zz": 5.74, "gap_ev": {"r2scan": 2.777, "hse06": 3.643, "dielectric_dependent_pbe0": 3.788, "dielectric_dependent_pbe0_with_vibrations": 3.792}, "cations": {"Ti": {"anions_around": 5.5, "median_bond_angstrom": 1.999}, "Zr": {"anions_around": 6.353, "median_bond_angstrom": 2.152}}, "largest_force_left_ev_angstrom": 0.033, "structure_from_learned_potential": {"lattice_angstrom": [[11.095, 0.0, 0.0], [0.0, 11.095, 0.0], [0.0, 0.0, 11.095]], "sites_fractional": [["Zr", 0.9158, 0.9208, 0.6724], ["O", 0.3725, 0.7755, 0.4888], ["O", 0.1981, 0.3369, 0.9563], ["Zr", 0.2395, 0.6055, 0.2379], ["Zr", 0.1221, 0.6961, 0.7885], ["N", 0.5332, 0.7203, 0.9153], ["N", 0.8371, 0.5396, 0.1917], ["Zr", 0.1831, 0.7367, 0.4876], ["N", 0.8177, 0.2803, 0.4454], ["O", 0.5527, 0.3518, 0.6934], ["O", 0.9213, 0.4194, 0.9831], ["O", 0.75, 0.0272, 0.6748], ["O", 0.4822, 0.9168, 0.7277], ["N", 0.8467, 0.0493, 0.3659], ["Zr", 0.087, 0.9255, 0.2662], ["Ti", 0.9544, 0.157, 0.4502], ["Zr", 0.8935, 0.6316, 0.5326], ["O", 0.5408, 0.641, 0.3782], ["Zr", 0.4255, 0.5752, 0.5212], ["Zr", 0.1439, 0.4514, 0.5295], ["O", 0.2174, 0.4271, 0.1907], ["Zr", 0.9452, 0.4169, 0.7847], ["Zr", 0.8525, 0.9024, 0.9573], ["O", 0.1064, 0.5248, 0.8616], ["N", 0.7908, 0.7237, 0.0226], ["O", 0.6103, 0.5755, 0.122], ["O", 0.0204, 0.7785, 0.9068], ["Zr", 0.0895, 0.4445, 0.0543], ["N", 0.7881, 0.3263, 0.7226], ["O", 0.5653, 0.1077, 0.2057], ["O", 0.1376, 0.9101, 0.4635], ["O", 0.5269, 0.6608, 0.6655], ["Zr", 0.3442, 0.0303, 0.7779], ["Zr", 0.463, 0.5469, 0.9898], ["N", 0.9749, 0.1003, 0.6055], ["Zr", 0.7697, 0.5256, 0.0109], ["N", 0.7731, 0.2624, 0.2014], ["N", 0.2535, 0.8435, 0.8429], ["Zr", 0.1697, 0.265, 0.2773], ["Ti", 0.6852, 0.5989, 0.2803], ["O", 0.2209, 0.953, 0.1278], ["Ti", 0.6008, 0.3395, 0.8515], ["Zr", 0.7882, 0.8775, 0.3835], ["Zr", 0.6151, 0.7795, 0.072], ["Zr", 0.9214, 0.7147, 0.1616], ["O", 0.3033, 0.1884, 0.1652], ["Zr", 0.6927, 0.6644, 0.7763], ["N", 0.3247, 0.4332, 0.6135], ["N", 0.9738, 0.9949, 0.8305], ["Zr", 0.2583, 0.409, 0.7861], ["Zr", 0.585, 0.0213, 0.5994], ["Zr", 0.1278, 0.9256, 0.9638], ["Zr", 0.3907, 0.0199, 0.1749], ["N", 0.7124, 0.7599, 0.2574], ["O", 0.6248, 0.5123, 0.8797], ["O", 0.0513, 0.3425, 0.4097], ["O", 0.7915, 0.8206, 0.787], ["N", 0.1036, 0.1031, 0.3461], ["N", 0.6135, 0.9378, 0.4425], ["O", 0.8186, 0.8002, 0.5427], ["O", 0.479, 0.8564, 0.1841], ["O", 0.0487, 0.6034, 0.4386], ["N", 0.4653, 0.3542, 0.9613], ["O", 0.5307, 0.4199, 0.4766], ["N", 0.1111, 0.3355, 0.6932], ["O", 0.6669, 0.9417, 0.0142], ["O", 0.602, 0.1917, 0.5094], ["Zr", 0.4294, 0.2872, 0.5658], ["N", 0.8211, 0.105, 0.995], ["O", 0.1943, 0.7727, 0.2939], ["Zr", 0.64, 0.127, 0.0342], ["O", 0.0302, 0.7662, 0.6386], ["O", 0.6214, 0.1627, 0.8461], ["O", 0.9658, 0.2409, 0.862], ["O", 0.2857, 0.2431, 0.441], ["O", 0.7176, 0.3224, 0.9846], ["O", 0.4369, 0.0672, 0.9905], ["O", 0.2018, 0.0868, 0.9019], ["O", 0.7451, 0.5625, 0.6292], ["O", 0.372, 0.6213, 0.1249], ["O", 0.2069, 0.0341, 0.6621], ["O", 0.9975, 0.5265, 0.6397], ["Zr", 0.3367, 0.226, 0.9857], ["Zr", 0.8851, 0.3841, 0.2975], ["O", 0.08, 0.6158, 0.1281], ["N", 0.9823, 0.8974, 0.105], ["O", 0.3407, 0.5736, 0.8548], ["N", 0.0132, 0.3051, 0.1651], ["Zr", 0.4078, 0.7422, 0.7811], ["O", 0.3365, 0.2276, 0.7834], ["Zr", 0.0885, 0.1541, 0.7513], ["Zr", 0.6994, 0.161, 0.3446], ["Zr", 0.246, 0.058, 0.4777], ["Ti", 0.8718, 0.2564, 0.0598], ["N", 0.2709, 0.562, 0.4167], ["O", 0.2524, 0.6664, 0.6511], ["O", 0.9505, 0.7988, 0.3263], ["O", 0.8414, 0.5697, 0.8401], ["Zr", 0.705, 0.3845, 0.5638], ["O", 0.3647, 0.9881, 0.3547], ["O", 0.4112, 0.0964, 0.5994], ["Zr", 0.8084, 0.1572, 0.7979], ["Zr", 0.4929, 0.8228, 0.3653], ["O", 0.7859, 0.5223, 0.4144]]}, "structure_after_r2scan": {"lattice_angstrom": [[11.02, -0.112, -0.024], [-0.112, 11.18, -0.121], [-0.024, -0.121, 11.074]], "sites_fractional": [["Zr", 0.9246, 0.9245, 0.6694], ["O", 0.3716, 0.7818, 0.5017], ["O", 0.1878, 0.3302, 0.9549], ["Zr", 0.2409, 0.6055, 0.2402], ["Zr", 0.1161, 0.682, 0.784], ["N", 0.5342, 0.7179, 0.9145], ["N", 0.8348, 0.5395, 0.1919], ["Zr", 0.1835, 0.7397, 0.4904], ["N", 0.819, 0.2838, 0.4467], ["O", 0.5543, 0.3448, 0.6916], ["O", 0.918, 0.4105, 0.9856], ["O", 0.7539, 0.0248, 0.6701], ["O", 0.4848, 0.9171, 0.7259], ["N", 0.8421, 0.0531, 0.3672], ["Zr", 0.0941, 0.9245, 0.2646], ["Ti", 0.9547, 0.1599, 0.4509], ["Zr", 0.8951, 0.6358, 0.5416], ["O", 0.5362, 0.6459, 0.375], ["Zr", 0.43, 0.5746, 0.5216], ["Zr", 0.1454, 0.456, 0.5349], ["O", 0.2204, 0.4261, 0.19], ["Zr", 0.9477, 0.4153, 0.7874], ["Zr", 0.854, 0.901, 0.9549], ["O", 0.1068, 0.5206, 0.8726], ["N", 0.788, 0.721, 0.0155], ["O", 0.6073, 0.5728, 0.1217], ["O", 0.0255, 0.7747, 0.9015], ["Zr", 0.0887, 0.4436, 0.0573], ["N", 0.7901, 0.3255, 0.7224], ["O", 0.5665, 0.1089, 0.2019], ["O", 0.136, 0.9116, 0.4614], ["O", 0.5313, 0.659, 0.6667], ["Zr", 0.3431, 0.0224, 0.7773], ["Zr", 0.4601, 0.5501, 0.9869], ["N", 0.9783, 0.1058, 0.6049], ["Zr", 0.7669, 0.5158, 0.0115], ["N", 0.7729, 0.2676, 0.2045], ["N", 0.2601, 0.8496, 0.8375], ["Zr", 0.1705, 0.2651, 0.278], ["Ti", 0.6857, 0.5978, 0.2794], ["O", 0.223, 0.9511, 0.1243], ["Ti", 0.5933, 0.3372, 0.8521], ["Zr", 0.7877, 0.8792, 0.3834], ["Zr", 0.6161, 0.7776, 0.0745], ["Zr", 0.9162, 0.7162, 0.1611], ["O", 0.304, 0.1887, 0.1663], ["Zr", 0.6959, 0.664, 0.787], ["N", 0.3284, 0.4349, 0.6155], ["N", 0.978, 0.993, 0.8305], ["Zr", 0.2658, 0.4087, 0.7905], ["Zr", 0.5847, 0.0231, 0.5985], ["Zr", 0.1302, 0.9223, 0.9592], ["Zr", 0.3932, 0.0205, 0.1753], ["N", 0.7214, 0.7555, 0.2537], ["O", 0.6227, 0.5075, 0.8807], ["O", 0.0539, 0.3445, 0.4115], ["O", 0.797, 0.8176, 0.7821], ["N", 0.1016, 0.1029, 0.3449], ["N", 0.6108, 0.9342, 0.4416], ["O", 0.8229, 0.8017, 0.5378], ["O", 0.4815, 0.8605, 0.1853], ["O", 0.0462, 0.6013, 0.4428], ["N", 0.4448, 0.3602, 0.9398], ["O", 0.5326, 0.4207, 0.4769], ["N", 0.1122, 0.3414, 0.6908], ["O", 0.6679, 0.9382, 0.0152], ["O", 0.601, 0.1912, 0.506], ["Zr", 0.4286, 0.2874, 0.5617], ["N", 0.8199, 0.1077, 0.9887], ["O", 0.2065, 0.7746, 0.2982], ["Zr", 0.6371, 0.12, 0.0274], ["O", 0.0333, 0.7689, 0.635], ["O", 0.6197, 0.1611, 0.8405], ["O", 0.9687, 0.2399, 0.8549], ["O", 0.2856, 0.2433, 0.4404], ["O", 0.7045, 0.3205, 0.9899], ["O", 0.4374, 0.0724, 0.9888], ["O", 0.2025, 0.0854, 0.9059], ["O", 0.7515, 0.562, 0.6358], ["O", 0.3715, 0.6245, 0.1235], ["O", 0.2029, 0.0291, 0.6621], ["O", 0.0082, 0.5411, 0.6558], ["Zr", 0.3256, 0.2229, 0.9862], ["Zr", 0.8861, 0.3882, 0.3024], ["O", 0.078, 0.6137, 0.136], ["N", 0.9816, 0.894, 0.1004], ["O", 0.3356, 0.5794, 0.8545], ["N", 0.0125, 0.3045, 0.1681], ["Zr", 0.4091, 0.7437, 0.778], ["O", 0.3153, 0.2229, 0.7778], ["Zr", 0.1005, 0.1632, 0.7524], ["Zr", 0.6986, 0.1629, 0.344], ["Zr", 0.2435, 0.0593, 0.4805], ["Ti", 0.8699, 0.2553, 0.0648], ["N", 0.2718, 0.5652, 0.4193], ["O", 0.25, 0.663, 0.6513], ["O", 0.9546, 0.8065, 0.3226], ["O", 0.8437, 0.5641, 0.8471], ["Zr", 0.7053, 0.3859, 0.5657], ["O", 0.3602, 0.9896, 0.3535], ["O", 0.4102, 0.0968, 0.5993], ["Zr", 0.81, 0.1572, 0.7928], ["Zr", 0.4815, 0.8234, 0.3676], ["O", 0.7844, 0.5243, 0.4164]]}, "run_times": ["r²SCAN and HSE06 on the channel's crystal in our DFT code (4 atoms): 11 s on 16 vCPUs (Intel Xeon).", "melt, quench and vibrations of the glass with PET-MAD, 6 runs (104 atoms): 777 to 2,066 s each on 4 vCPUs (AMD EPYC, Intel Xeon).", "r²SCAN relaxation of the glass in our DFT code, 6 runs (104 atoms): 247 to 752 s each on 16 vCPUs (AMD EPYC, Intel Xeon).", "levels of the glass in our DFT code, once with HSE06 and twice with dielectric-dependent PBE0, 6 runs (104 atoms): 214 to 901 s each on 16 vCPUs (AMD EPYC, Intel Xeon).", "melt and quench of the insulator on the channel with PET-MAD, 10 runs (285 atoms): 660 to 2,384 s each on 16 vCPUs (AMD EPYC, Intel Xeon).", "r²SCAN relaxation of the stack in our DFT code, 10 runs (375 atoms): 342 to 733 s each on 16 vCPUs (AMD EPYC, Intel Xeon)."]}